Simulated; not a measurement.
{"material": "amorphous SiO₂/largely crystalline HfO₂ with an oxide layer of 50% Al and 50% Na", "family": "dipole layers between amorphous silica and largely crystalline hafnia", "design": {"dopant": "Na", "codopant": "Al", "share": 50}, "added_cations_1e14_per_cm2": {"Al": 3.63, "Na": 3.63}, "method": "Learned potentials made this structure. NEP89 quenched the two films, and PET-MAD relaxed them, and then, with every mass set to 25 u, melted the middle of the stack at 5000 K, held it at 3200 K for 4.5 ps, cooled it to 1400 K in 9 ps and then to 100 K, and relaxed it. r²SCAN at 500 eV (PAW, Γ point, dipole correction) then relaxed it for up to 12 steps, towards 0.12 eV/Å. Atoms tagged 0 stayed where the potentials put them, and those tagged 2 moved as one body. The undoped stacks' and crystalline oxides' values were calculated beforehand in the DFT code, with the same PAW files. A threshold shift is the vacuum step of a blank, which is the same stack with a layer of HfO₂, less this stack's.", "check_against_measurements": "This method missed its check: for six elements, differences between mean shifts were 0.32 V off, where 0.25 was allowed and predicting no change gives 0.44. That supports a large change's direction, and not its size. The other quantities are unchecked. Measured with Al alone, in other stacks: +40 mV for each 10¹⁴/cm² (Suarez-Segovia et al., IEEE Electron Device Letters), and +0.12 V for 0.56 nm of its oxide (Zheng et al., IEEE Transactions on Electron Devices, 2022). No measured shift was compared for Na.", "limits": "There is no silicon channel, gate metal or fixed charge, and the layer was put at the interface by hand. The potentials have no explicit long-range electrostatics. PET-MAD's energies favour large dipoles more than r²SCAN's do, so it probably exaggerates differences between layers. The slab's free faces can set its gap. The melt's height is fixed by an assumed volume for each oxide, which the added thickness mostly repeats.", "note": "This is one small glass. Its step scatters from glass to glass by 0.6 to 1.2 V, depending on the layer, so only the mean of many is a prediction. A state's shares are as the DFT code divides it among the atoms, and another division would give other shares.", "zero_of_the_shifts": "The blank only adds HfO₂ to HfO₂, which should shift nothing, yet its vacuum step lies 0.26 ± 0.05 V from that of the stack with no layer, for an unknown cause. So the zero of these shifts is unsure by about that much, and those from the blank were mostly more negative than the measured ones.", "threshold_shift_of_all_cells_V": {"mean": -0.811, "standard_error": 0.077, "cells": 125, "mean_from_the_stack_with_no_layer": -0.545}, "r2SCAN": {"vacuum_step_hafnia_less_silica_eV": -0.966, "slab_gap_eV": 3.745, "highest_filled_state_shares": {"O": 0.95, "Si": 0.01, "Hf": 0.04, "Na": 0.0, "Al": 0.0}, "lowest_empty_state_shares": {"O": 0.45, "Si": 0.0, "Hf": 0.54, "Na": 0.0, "Al": 0.0}, "threshold_shift_V": -0.856, "largest_force_left_eV_per_angstrom": 0.109, "dopants": {"Al": {"effective_coordination_number": 4.06, "oxygen_bond_angstrom": 1.783, "share_of_its_oxygens_on_Si": 0.07, "share_of_its_oxygens_on_Hf": 0.93}, "Na": {"effective_coordination_number": 4.15, "oxygen_bond_angstrom": 2.414, "share_of_its_oxygens_on_Si": 0.47, "share_of_its_oxygens_on_Hf": 0.53}}, "Si_O_Si_bridges": 46, "oxygens_on_one_Si": 5, "O_O_bonds": 0}, "structure_from_the_learned_potentials": {"cell_angstrom": [10.5, 10.5, 28.0], "elements": "O O Si O O O O O O Si Si Si Si O O Si O Si O O O Si Si O O Si O O Si O O O O Si O Si Si O O Si O O O O O O O O Si O O O Si O O O O Si Si Si Si O Si Si O O O O O Si O O Hf O O Hf O Hf Hf O O O Hf Hf O O Hf O Hf O Hf O O O Hf O Hf O O O O O Hf O O O O O O O O O O O O O O O O Hf O O Hf Hf O O O Hf O O Hf Hf O O O Hf O O Hf Hf O Hf Hf Hf Na O O O Al Na O Al Na Na O O Al O Al O", "tags": "1100100101001000111011101110101010011110011010010110010101100001001110102121212121212111222222121111122122221112111121111112112222112222122121221111111111111111", "positions_angstrom": [[8.229, 4.591, 11.279], [4.368, 8.403, 9.766], [0.344, 5.976, 6.067], [9.718, 9.804, 5.256], [4.86, 2.84, 10.698], [4.152, 6.838, 7.754], [7.251, 0.693, 5.14], [9.08, 2.444, 12.481], [0.529, 8.757, 7.374], [6.759, 10.273, 11.265], [0.458, 9.596, 8.746], [3.5, 6.407, 6.327], [3.148, 5.756, 11.052], [6.832, 5.11, 6.617], [0.654, 3.058, 7.799], [5.507, 4.121, 6.486], [6.792, 10.39, 9.639], [9.225, 8.53, 11.01], [8.219, 5.805, 8.943], [6.113, 8.684, 7.76], [1.72, 2.442, 10.121], [4.985, 4.043, 9.573], [7.524, 5.858, 10.421], [4.323, 5.068, 5.87], [8.869, 6.943, 11.062], [1.638, 8.381, 11.191], [2.828, 3.25, 14.744], [5.189, 3.599, 7.994], [0.488, 2.114, 9.104], [5.562, 2.706, 5.614], [3.644, 5.0, 9.698], [8.28, 10.356, 7.343], [6.406, 1.176, 12.012], [6.818, 10.139, 8.026], [4.544, 0.043, 5.224], [1.61, 3.301, 11.516], [2.669, 1.88, 13.894], [5.587, 9.238, 11.834], [9.595, 9.081, 9.507], [5.759, 1.071, 5.777], [3.595, 9.379, 7.374], [4.289, 6.68, 11.757], [6.21, 4.923, 10.012], [9.48, 6.137, 6.997], [1.529, 2.259, 12.736], [8.721, 3.647, 7.347], [3.735, 7.748, 5.365], [1.649, 9.205, 9.784], [0.486, 8.895, 5.74], [9.571, 2.445, 9.876], [6.586, 7.205, 10.673], [1.92, 6.02, 6.545], [4.563, 8.34, 8.178], [0.246, 4.182, 11.311], [1.916, 9.595, 5.295], [2.68, 4.457, 11.925], [0.292, 7.362, 5.171], [5.185, 7.852, 11.06], [5.294, 2.412, 12.238], [8.717, 0.44, 5.872], [3.476, 9.358, 5.746], [0.119, 4.393, 5.588], [10.071, 3.192, 6.582], [9.297, 3.384, 11.228], [9.642, 1.796, 5.87], [0.574, 0.648, 8.37], [1.895, 6.783, 10.751], [0.14, 8.542, 11.829], [4.071, 1.615, 13.026], [8.234, 5.179, 7.484], [8.174, 9.572, 11.679], [5.866, 0.78, 7.373], [6.695, 5.797, 21.333], [7.555, 3.275, 15.211], [4.946, 6.91, 21.042], [5.905, 7.684, 15.915], [6.694, 4.424, 22.806], [4.875, 4.533, 18.368], [1.448, 3.133, 22.434], [6.307, 5.683, 19.241], [3.197, 4.424, 22.804], [6.899, 0.188, 19.242], [8.447, 8.383, 22.429], [1.506, 4.747, 14.941], [1.449, 9.638, 20.847], [1.297, 0.051, 17.682], [9.307, 3.246, 19.207], [10.195, 1.334, 19.366], [3.195, 5.797, 21.331], [3.196, 9.674, 22.805], [10.196, 0.55, 21.329], [10.196, 4.426, 22.806], [3.196, 1.983, 22.86], [6.696, 7.233, 22.858], [1.542, 4.989, 18.528], [1.448, 4.388, 20.85], [0.327, 0.204, 15.81], [0.472, 3.297, 18.084], [2.245, 0.511, 14.646], [10.151, 4.559, 14.32], [2.031, 6.383, 14.009], [8.444, 4.388, 20.851], [8.447, 3.133, 22.433], [6.583, 6.125, 14.815], [10.196, 1.985, 22.858], [3.195, 7.233, 22.856], [4.946, 1.662, 21.043], [10.196, 7.236, 22.857], [5.034, 9.218, 17.633], [2.921, 3.417, 18.419], [4.211, 8.289, 14.993], [8.445, 9.638, 20.845], [8.082, 3.396, 17.815], [10.118, 5.299, 19.256], [9.012, 0.666, 14.74], [3.349, 0.735, 19.22], [8.446, 6.912, 21.042], [6.475, 1.047, 16.533], [9.001, 10.231, 17.028], [5.254, 0.605, 18.289], [3.351, 5.783, 19.255], [5.62, 2.617, 18.374], [1.652, 1.771, 18.701], [6.696, 0.547, 21.333], [0.368, 2.225, 15.589], [1.504, 5.572, 16.704], [10.196, 9.676, 22.799], [1.447, 8.383, 22.43], [4.946, 9.635, 20.848], [1.448, 1.665, 21.042], [8.417, 9.229, 18.628], [9.303, 2.702, 14.435], [4.947, 4.386, 20.848], [6.697, 1.983, 22.859], [6.697, 9.674, 22.804], [4.947, 8.381, 22.432], [10.217, 8.515, 18.941], [8.446, 1.664, 21.042], [3.196, 0.547, 21.334], [2.398, 8.28, 14.268], [1.446, 6.913, 21.041], [4.565, 7.656, 18.82], [10.195, 5.798, 21.334], [4.947, 3.132, 22.431], [8.891, 6.23, 13.408], [4.78, 6.479, 17.266], [7.342, 7.919, 17.678], [2.632, 8.851, 12.34], [6.716, 2.808, 16.837], [8.21, 5.888, 17.935], [0.795, 8.879, 15.223], [7.744, 10.499, 15.77], [0.012, 5.961, 9.644], [5.064, 10.147, 13.922], [2.746, 8.242, 18.838], [5.749, 3.624, 13.194], [6.194, 4.406, 14.739], [5.495, 4.062, 16.372], [1.316, 9.158, 18.931], [6.874, 9.195, 15.082]]}, "structure_after_r2SCAN": {"cell_angstrom": [10.5, 10.5, 28.0], "elements": "O O Si O O O O O O Si Si Si Si O O Si O Si O O O Si Si O O Si O O Si O O O O Si O Si Si O O Si O O O O O O O O Si O O O Si O O O O Si Si Si Si O Si Si O O O O O Si O O Hf O O Hf O Hf Hf O O O Hf Hf O O Hf O Hf O Hf O O O Hf O Hf O O O O O Hf O O O O O O O O O O O O O O O O Hf O O Hf Hf O O O Hf O O Hf Hf O O O Hf O O Hf Hf O Hf Hf Hf Na O O O Al Na O Al Na Na O O Al O Al O", "tags": "1100100101001000111011101110101010011110011010010110010101100001001110102121212121212111222222121111122122221112111121111112112222112222122121221111111111111111", "positions_angstrom": [[8.309, 4.559, 11.271], [4.378, 8.402, 9.768], [0.344, 5.976, 6.067], [9.718, 9.804, 5.256], [4.908, 2.747, 10.627], [4.152, 6.838, 7.754], [7.251, 0.693, 5.14], [9.193, 2.34, 12.405], [0.529, 8.757, 7.374], [6.833, 10.206, 11.245], [0.458, 9.596, 8.746], [3.5, 6.407, 6.327], [3.198, 5.712, 11.059], [6.832, 5.11, 6.617], [0.654, 3.058, 7.799], [5.507, 4.121, 6.486], [6.835, 10.358, 9.63], [9.28, 8.485, 11.015], [8.235, 5.78, 8.947], [6.113, 8.684, 7.76], [1.769, 2.39, 10.092], [5.032, 4.005, 9.576], [7.561, 5.831, 10.433], [4.323, 5.068, 5.87], [8.882, 6.909, 11.076], [1.699, 8.339, 11.137], [3.064, 3.076, 14.657], [5.189, 3.599, 7.994], [0.516, 2.105, 9.089], [5.562, 2.706, 5.614], [3.697, 4.961, 9.708], [8.28, 10.356, 7.343], [6.532, 1.122, 11.961], [6.818, 10.139, 8.026], [4.544, 0.043, 5.224], [1.675, 3.227, 11.496], [2.827, 1.723, 13.807], [5.66, 9.189, 11.827], [9.615, 9.052, 9.509], [5.759, 1.071, 5.777], [3.595, 9.379, 7.374], [4.353, 6.634, 11.746], [6.263, 4.849, 10.064], [9.48, 6.137, 6.997], [1.628, 2.165, 12.712], [8.721, 3.647, 7.347], [3.735, 7.748, 5.365], [1.673, 9.179, 9.744], [0.486, 8.895, 5.74], [9.595, 2.439, 9.828], [6.599, 7.179, 10.576], [1.92, 6.02, 6.545], [4.563, 8.34, 8.178], [0.317, 4.114, 11.298], [1.916, 9.595, 5.295], [2.736, 4.391, 11.923], [0.292, 7.362, 5.171], [5.221, 7.826, 11.035], [5.384, 2.308, 12.142], [8.717, 0.44, 5.872], [3.476, 9.358, 5.746], [0.119, 4.393, 5.588], [10.071, 3.192, 6.582], [9.353, 3.341, 11.199], [9.642, 1.796, 5.87], [0.574, 0.648, 8.37], [1.949, 6.732, 10.72], [0.212, 8.476, 11.798], [4.18, 1.472, 12.889], [8.234, 5.179, 7.484], [8.245, 9.535, 11.68], [5.866, 0.78, 7.373], [7.056, 5.345, 21.135], [7.795, 3.006, 15.02], [5.307, 6.459, 20.844], [6.189, 7.446, 15.763], [7.055, 3.972, 22.607], [5.211, 4.161, 18.195], [1.808, 2.682, 22.235], [6.684, 5.264, 19.05], [3.558, 3.972, 22.606], [7.246, -0.189, 19.042], [8.807, 7.932, 22.231], [1.777, 4.615, 14.749], [1.81, 9.187, 20.648], [1.64, -0.286, 17.502], [9.644, 2.833, 18.988], [10.545, 0.932, 19.179], [3.556, 5.345, 21.132], [3.556, 9.222, 22.607], [10.557, 0.099, 21.131], [10.557, 3.975, 22.608], [3.557, 1.532, 22.661], [7.057, 6.781, 22.66], [1.876, 4.608, 18.347], [1.808, 3.936, 20.651], [0.594, -0.036, 15.662], [0.836, 2.908, 17.923], [2.5, 0.305, 14.522], [10.391, 4.388, 14.242], [2.307, 6.277, 13.876], [8.805, 3.937, 20.652], [8.807, 2.681, 22.234], [6.872, 5.864, 14.69], [10.557, 1.533, 22.659], [3.556, 6.781, 22.657], [5.307, 1.21, 20.844], [10.557, 6.784, 22.659], [5.406, 8.854, 17.458], [3.28, 3.044, 18.236], [4.506, 8.131, 14.865], [8.805, 9.186, 20.647], [8.452, 2.972, 17.567], [10.456, 4.895, 19.066], [9.31, 0.437, 14.559], [3.714, 0.341, 19.025], [8.806, 6.461, 20.843], [6.744, 0.711, 16.291], [9.293, 9.952, 16.843], [5.604, 0.254, 18.097], [3.696, 5.406, 19.066], [5.986, 2.254, 18.186], [2.017, 1.398, 18.555], [7.056, 0.096, 21.134], [0.658, 1.976, 15.457], [1.808, 5.287, 16.565], [10.556, 9.225, 22.6], [1.808, 7.932, 22.231], [5.306, 9.183, 20.65], [1.808, 1.213, 20.844], [8.771, 8.881, 18.419], [9.593, 2.503, 14.334], [5.308, 3.934, 20.649], [7.058, 1.531, 22.66], [7.058, 9.222, 22.606], [5.307, 7.929, 22.233], [10.567, 8.155, 18.7], [8.807, 1.212, 20.843], [3.556, 0.096, 21.135], [2.684, 8.164, 14.149], [1.806, 6.461, 20.842], [4.904, 7.289, 18.658], [10.556, 5.347, 21.135], [5.308, 2.68, 22.233], [8.993, 6.109, 13.46], [5.138, 6.156, 17.094], [7.699, 7.582, 17.479], [2.742, 8.801, 12.238], [7.014, 2.47, 16.631], [8.559, 5.533, 17.722], [1.052, 8.632, 15.112], [8.067, 10.204, 15.558], [0.026, 5.904, 9.693], [5.334, 10.114, 13.995], [3.094, 7.883, 18.615], [5.856, 3.509, 13.086], [6.441, 4.166, 14.61], [5.78, 3.735, 16.221], [1.661, 8.783, 18.692], [7.231, 8.882, 14.878]]}, "run_times": ["melt and quench of 2 cells with the learned potential PET-MAD, 64 runs (160 atoms): 2,497 to 6,176 s each on 4 vCPUs (AMD EPYC, Intel Xeon).", "r²SCAN relaxation, 125 runs (160 atoms): 102 to 936 s each on 16 vCPUs (AMD EPYC, Intel Xeon).", "HSE06 single point, 4 runs (160 atoms): 386 to 855 s each on 16 vCPUs (AMD EPYC, Intel Xeon)."]}